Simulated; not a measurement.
{"formula": "CaZnSi2N4", "space_group": "I-4", "property": "large polarons", "method": {"name": "r²SCAN, by Fröhlich's model and Feynman's solution of it, from the band masses, the Born charges and the vibrations at Γ", "program": "dft", "known_error": "In our tests on six simple semiconductors and halides, the electrons' coupling lay within 20% of the value that follows from measurements in five (listed by Devreese, arXiv:cond-mat/0004497) and was half of it in CuCl (whose measured phonon we took from memory), and holes, edges of d or f bands and compounds of Pb, Bi or Po weren't tested."}, "notes": ["Masses are in electron masses, at the polar phonons' energy from each band edge, and α is the Fröhlich coupling. The model leaves out short-range forces, which can trap a carrier whatever its α.", "Here k is in the reciprocal vectors of the cell that is given.", "The remaining notes are on the crystal's structure and ground state.", "The gap in r²SCAN is typically 20 to 30% too narrow, by our tests."], "values": {"electron_frohlich_coupling": 1.01, "electron_polaron_binding_meV": 75, "electron_polaron_mass_m_e": 0.44, "hole_frohlich_coupling": 3.29, "hole_polaron_binding_meV": 253, "hole_polaron_mass_m_e": 9.0, "mean_longitudinal_polar_phonon_meV": 74}, "structure": {"cell": {"a": 4.848, "c": 7.637}, "sites": [["Ca", "2a", 0, 0, 0], ["Zn", "2c", 0, 0.5, 0.25], ["Si", "2b", 0, 0, 0.5], ["Si", "2d", 0, 0.5, 0.75], ["N", "8g", 0.168, 0.2344, 0.6351]], "relaxed_in": "r²SCAN", "starting_structure": "a calculated one from the Open Quantum Materials Database"}, "ground_state": {"method": "r²SCAN", "program": "dft", "energy_above_hull_meV_per_atom": 89, "magnetic_order": "none"}, "notes_on_the_results": {"notes": ["ε∞ is 4.95 and ε₀ is 12.0, and 1/ε∞ − 1/ε₀, as a mean over directions, is 0.119. The longitudinal polar modes that screen most lie between 29 and 124 meV. One mean stands for them only roughly.", "Electrons, at Γ: the conductivity mass is 0.37, and α uses ⟨√m⟩² = 0.36. Summed over the polar modes, α is 1.01, and with a mean phonon of 74 meV the length √(ħ/2mω) is 12.0 Å. The polaron is bound by 75.4 meV, and its mass is 0.44.", "Holes, at the zone-boundary point k = (0.5, 0.5, 0.5): the conductivity mass is 4.1, and α uses ⟨√m⟩² = 3.7. Summed over the polar modes, α is 3.29, and with a mean phonon of 74 meV the length √(ħ/2mω) is 3.7 Å. The polaron is bound by 253 meV, and its mass is 9.0. With the band's anisotropy, the coupling adds to the polaron's mass, to first order, as α = 3.63 would in a round band. By direction and band, the masses run from about 2.4 to 13 or more, so one mass stands for them only roughly. So heavy a carrier, with so short a length, may really be a small polaron, which this model doesn't describe. Another valley at a point near k = (0.44, 0.09, 0.46), 0.09 eV further from the gap, is left out.", "Each band within 0.12 eV of an edge is calculated out to 0.4 Å⁻¹ from it, and interpolated smoothly between the calculated directions. The conductivity mass is from the carriers' mean squared speed in those bands, by Boltzmann's weights. Their kT is set to two fifths of the phonons' energy, so that a parabolic band's current would be carried at that energy.", "For the coupling and the range of masses, a band is taken as a parabola in each direction, which understates α and the polaron's mass where it flattens further out. Where it doesn't reach the phonons' energy, the parabola is fitted where it comes nearest to that, and is rough. In the coupling, a split-off band counts by its Boltzmann factor at 300 K, or is left out if it's over 0.04 eV away and flat in some direction. A polaron's mass is the conductivity mass times the factor that Feynman's whole solution gives for the ellipsoid that best fits its band."]}, "run_times": {"this_property": ["r²SCAN DFPT Γ-point phonons, permittivity and Born charges with their ground state (8 atoms, 5×5×5 k-mesh, further k-points of its own for the field's response): 12 s on 16 vCPUs (Intel Xeon).", "r²SCAN single point with band energies, 5 runs (8 atoms, 5×5×5 k-mesh): from 5 s (bands at 8 k-points) to 18 s (bands at 49 k-points) on 4 vCPUs (Intel Xeon), summing to 49 s.", "Together these used 6.5 vCPU-minutes."]}}